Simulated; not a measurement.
{"formula": "CdIrTeO6", "space_group": "P-31c", "property": "relaxed structure and formation energy", "method": {"name": "r²SCAN", "program": "The DFT code, and the DFT code for spin–orbit coupling, in r²SCAN's locally collinear form", "known_error": "On oxides and halides in our tests, it missed measured formation enthalpies by 0.07 eV per atom and volumes by 1% on average. Its competing phases and elements may have used any of our builds. Put on one zero, their energies agreed within 0.13 meV per atom in nine of ten, but about one magnetic run in fifty ended in another state."}, "notes": ["A learned potential took the relaxation's first steps, and DFT finished it. No distortion of lower symmetry was looked for, except any that an order of spins or orbitals brings, so the crystal may be unstable against one.", "The values with spin–orbit coupling rest on a further run, with no atom moved and the spins started along c. All the others leave it out.", "The hull is built from a list of measured and predicted phases of these elements, in the same method. Most of those were relaxed by a learned potential and then loosely by DFT, which in a few left the potential's cell as it was.", "In our tests the cohesive energies of 22 transition metals missed by 0.4 eV per atom on average, and a compound carries its elements' errors in proportion.", "The formation energy is relative to hcp Cd, fcc Ir, trigonal Te and O₂ molecules.", "Our list of phases has no other structure of this formula, so none was compared.", "Its two gaps alone don't show whether spin–orbit coupling has inverted the bands.", "The magnetic orders were compared without spin–orbit coupling, which is strong on Ir, and can change which is lowest.", "r²SCAN can choose the wrong magnetic order, or give one to a crystal that really has none."], "caution": "Some of these results are doubtful; see the notes after them.", "structure": {"cell": {"a": 5.231, "c": 9.546}, "sites": [["Cd", "2b", 0, 0, 0], ["Ir", "2c", "1/3", "2/3", 0.25], ["Te", "2d", "2/3", "1/3", 0.25], ["O", "12i", 0.0057, 0.3658, 0.6395]], "relaxed_in": "r²SCAN", "before_relaxation": {"source": "a calculated one from the Alexandria database", "space_group": "P-31c", "cell": {"a": 5.307, "c": 9.699}, "sites": [["Cd", "2b", 0, 0, 0], ["Ir", "2c", "1/3", "2/3", 0.25], ["Te", "2d", "2/3", "1/3", 0.25], ["O", "12i", 0.0006, 0.3637, 0.6397]]}}, "values": {"formation_energy_eV_per_atom": -1.072, "energy_above_hull_meV_per_atom": 37, "cohesive_energy_eV_per_atom": 4.13, "band_gap_eV": 0.19, "gap_is_direct": false, "least_direct_gap_eV": 0.25, "density_g_per_cm3": 7.75, "volume_Å3_per_atom": 12.57, "magnetic_order": "ferromagnetic", "kind_of_order_is_decided_in_this_method": true, "net_moment_μB_per_formula_unit": 1.0, "formation_energy_with_spin_orbit_eV_per_atom": -1.078, "band_gap_with_spin_orbit_eV": 0.31, "dimensions_of_bonding": 3, "is_polar": false, "nearest_neighbours_Å": {"Te–O": 1.96, "Ir–O": 2.0, "Cd–O": 2.32}, "neighbours": {"Cd": "6 O at 2.32 Å [CdO₆ octahedron]", "Ir": "6 O at 2.00 Å [IrO₆ octahedron, angles 79 to 95°]", "Te": "6 O at 1.96 Å [TeO₆ octahedron, angles 81 to 94°]", "O": "1 Te at 1.96 Å, 1 Ir at 2.00 Å (Te–O–Ir 100°) and 1 Cd at 2.32 Å"}, "shortest_distances_of_other_pairs_Å": {"Cd–Ir": 3.85}, "lowest_mixture_of_other_formulas": [{"formula": "CdTeO4", "space_group": "Pbcn", "share_of_atoms": 0.667, "formation_energy_eV_per_atom": -1.19, "structure_is_by_analogy": true}, {"formula": "IrO2", "space_group": "P4_2/mnm", "share_of_atoms": 0.333, "formation_energy_eV_per_atom": -0.949, "structure_is_from": "the Materials Project"}], "energy_above_that_mixture_meV_per_atom": 37}, "notes_on_the_results": {"notes": ["Through its 6 O, Cd shares corners with 6 Ir and 6 Te. Through its 6 O, Ir shares edges with 3 Te, and corners with 6 Cd. Through its 6 O, Te shares edges with 3 Ir, and corners with 6 Cd.", "A distortion to a lower symmetry strains the crystal by up to 1.0% and shifts atoms by up to 0.05 Å, which is averaged out in the structure that is given. Before that averaging, Ir has 6 O (2 at 1.95 and 4 at 2.02 Å).", "The band gap is indirect, from L to a point near k = (0.22, 0.23, 0.16). Both edges of the gap belong to the minority spin. The least direct gap within one spin lies at a point near k = (0.5, −0.25, 0.09). Here k is in the reciprocal axes of the conventional cell.", "Without a U, the gap in r²SCAN of a compound with moments on an open d shell can be several times too narrow.", "Spin–orbit coupling takes its largest spin moment from 0.45 to 0.29 μB.", "The two runs' gaps are 0.31 eV with the coupling and 0.21 eV without it. The gap with the coupling is given as it stands, so its difference from the ground state's own gap includes the change of PAW data. The spins' common axis was held where it started, and another may be lower in energy.", "With spin–orbit coupling, Ir's spin density can point many ways within each atom, and r²SCAN has no unique form for that. The run with it takes the locally collinear form, which follows the spin's direction at each point. The gap and Ir's spin can depend strongly on that choice, and on the code. The projected form, which is the DFT code's default and takes only the spin along one axis, tends to give narrower gaps, and the multicollinear form wider ones. None is known to be the most accurate. We haven't tested this form's energies or densities of states against another code."]}, "run_times": {"relaxation_and_ground_state": ["The learned potential PET-MAD, first guess at the structure, which DFT may not use (18 atoms): 22 s on 4 vCPUs (Intel Xeon).", "r²SCAN single point, 5 runs (18 atoms): from 9 s to 33 s (both of those: 150 k-points, spin-polarised, light settings) on 4 vCPUs, summing to 97 s.", "r²SCAN single point, 17 runs (spin-polarised): from 7 s (18 atoms, 192 k-points, light settings) to 71 s (36 atoms, 300 k-points) on 16 vCPUs (Intel Xeon), summing to 6.7 min.", "r²SCAN relaxation, 4 runs (spin-polarised): from 14 s (18 atoms, 196 k-points, 6 steps) to 67 s (36 atoms, 90 k-points, 6 steps) on 16 vCPUs (Intel Xeon), summing to 2.4 min.", "r²SCAN single point with band energies, 3 runs (18 atoms, 180 k-points, spin-polarised): from 25 s (bands at 52 k-points) to 32 s (bands at 164 k-points) on 16 vCPUs (Intel Xeon), summing to 85 s.", "r²SCAN single point with band energies (18 atoms, 60 k-points, bands at 21 k-points, spin-polarised): 75 s on 4 vCPUs (Intel Xeon).", "r²SCAN+SOC single point with band energies (18 atoms, 60 k-points, bands at 21 k-points, with a search for the band edges over many further k-points): 7.8 min on 4 vCPUs (Intel Xeon).", "Together these used 3.5 vCPU-hours."]}}